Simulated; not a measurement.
{"material": "amorphous SiO₂/largely crystalline HfO₂ with an oxide layer of 50% Nb and 50% W", "family": "dipole layers between amorphous silica and largely crystalline hafnia", "design": {"dopant": "W", "codopant": "Nb", "share": 50}, "added_cations_1e14_per_cm2": {"Nb": 3.63, "W": 3.63}, "method": "Learned potentials made this structure. NEP89 quenched the two films, and PET-MAD relaxed them, and then, with every mass set to 25 u, melted the middle of the stack at 5000 K, held it at 3200 K for 4.5 ps, cooled it to 1400 K in 9 ps and then to 100 K, and relaxed it. r²SCAN at 500 eV (PAW, Γ point, dipole correction) then relaxed it for up to 12 steps, towards 0.12 eV/Å. Atoms tagged 0 stayed where the potentials put them, and those tagged 2 moved as one body. The undoped stacks' and crystalline oxides' values were calculated beforehand in the DFT code, with the same PAW files. A threshold shift is the vacuum step of a blank, which is the same stack with a layer of HfO₂, less this stack's.", "check_against_measurements": "This method missed its check: for six elements, differences between mean shifts were 0.32 V off, where 0.25 was allowed and predicting no change gives 0.44. That supports a large change's direction, and not its size. The other quantities are unchecked. No measured shift was compared for Nb. No measured shift was compared for W.", "limits": "There is no silicon channel, gate metal or fixed charge, and the layer was put at the interface by hand. The potentials have no explicit long-range electrostatics. PET-MAD's energies favour large dipoles more than r²SCAN's do, so it probably exaggerates differences between layers. The slab's free faces can set its gap. The melt's height is fixed by an assumed volume for each oxide, which the added thickness mostly repeats.", "note": "This is one small glass. Its step scatters from glass to glass by 0.6 to 1.2 V, depending on the layer, so only the mean of many is a prediction. A state's shares are as the DFT code divides it among the atoms, and another division would give other shares.", "zero_of_the_shifts": "The blank only adds HfO₂ to HfO₂, which should shift nothing, yet its vacuum step lies 0.26 ± 0.05 V from that of the stack with no layer, for an unknown cause. So the zero of these shifts is unsure by about that much, and those from the blank were mostly more negative than the measured ones. This layer's mean shift is negative from the blank and positive from the stack with no layer, so the calculation doesn't show which way it moves a threshold.", "threshold_shift_of_all_cells_V": {"mean": -0.251, "standard_error": 0.067, "cells": 125, "mean_from_the_stack_with_no_layer": 0.015}, "r2SCAN": {"vacuum_step_hafnia_less_silica_eV": -0.335, "slab_gap_eV": 2.095, "highest_filled_state_shares": {"Si": 0.0, "O": 0.93, "Hf": 0.06, "Nb": 0.0, "W": 0.0}, "lowest_empty_state_shares": {"Si": 0.01, "O": 0.36, "Hf": 0.0, "Nb": 0.07, "W": 0.55}, "threshold_shift_V": -1.292, "largest_force_left_eV_per_angstrom": 0.184, "dopants": {"Nb": {"effective_coordination_number": 4.03, "oxygen_bond_angstrom": 1.863, "share_of_its_oxygens_on_Si": 0.13, "share_of_its_oxygens_on_Hf": 0.47}, "W": {"effective_coordination_number": 4.94, "oxygen_bond_angstrom": 1.865, "share_of_its_oxygens_on_Si": 0.15, "share_of_its_oxygens_on_Hf": 0.55}}, "Si_O_Si_bridges": 45, "oxygens_on_one_Si": 6, "O_O_bonds": 0}, "structure_from_the_learned_potentials": {"cell_angstrom": [10.5, 10.5, 30.0], "elements": "Si Si O O Si O O Si O Si Si Si O O O O Si Si O O O O Si O O O O O Si O Si O O O O O Si O Si O Si O O O O O O O O O Si O Si Si Si Si O Si O O O O O Si Si O O O O O O Si O O O O O O Hf O O O O O Hf O O Hf O Hf O O Hf O O O Hf Hf O Hf Hf O O Hf O O O O Hf Hf O Hf Hf Hf O O O O Hf O O O O O O O Hf O Hf Hf O O Hf O O O O Hf Hf Hf O Hf O O O O O O Nb O O O W O Nb Nb O W O O O O O O W Nb W O O O O O O O", "tags": "100111101110010111010010101001011010100111000111111010001110000100111010112212212112222221111121121222211212222121211112221111112122212121211122111111111111111111111111111111", "positions_angstrom": [[5.635, 2.645, 12.718], [10.06, 7.42, 6.217], [2.42, 7.739, 7.355], [3.56, 8.043, 9.674], [6.399, 0.624, 14.636], [0.611, 3.393, 9.403], [6.164, 5.662, 10.072], [6.4, 3.985, 6.763], [5.912, 10.422, 10.723], [2.699, 1.715, 11.983], [8.267, 2.417, 11.132], [7.18, 6.887, 5.91], [9.618, 8.591, 7.268], [4.318, 1.94, 12.058], [2.889, 2.609, 8.279], [0.66, 9.614, 9.964], [0.529, 3.553, 11.013], [7.49, 4.946, 9.427], [6.654, 5.325, 5.82], [0.272, 5.143, 11.238], [2.307, 5.9, 5.559], [6.117, 7.909, 5.18], [4.922, 5.103, 10.993], [0.992, 3.598, 6.753], [4.108, 4.176, 9.948], [8.722, 7.001, 5.351], [9.825, 7.682, 11.145], [6.251, 1.048, 8.327], [8.091, 9.01, 7.633], [5.101, 5.29, 16.808], [3.432, 8.661, 8.205], [2.33, 0.887, 10.6], [5.44, 4.226, 12.287], [0.709, 1.144, 8.2], [7.783, 3.728, 10.398], [4.889, 4.062, 7.332], [9.519, 6.121, 10.998], [2.571, 5.163, 8.034], [4.986, 8.916, 5.805], [1.802, 8.016, 11.719], [1.634, 0.211, 9.249], [6.634, 8.203, 11.918], [0.806, 8.001, 5.312], [0.138, 6.085, 6.977], [6.625, 2.439, 6.182], [7.169, 7.512, 16.978], [8.222, 1.166, 10.129], [8.459, 5.782, 12.222], [9.791, 2.664, 11.622], [8.756, 5.943, 9.581], [3.334, 7.784, 11.247], [2.778, 10.134, 8.198], [0.422, 8.847, 11.39], [1.266, 2.675, 8.088], [3.678, 4.028, 8.399], [6.469, 0.862, 6.702], [3.994, 6.322, 11.55], [5.632, 9.497, 12.014], [6.375, 6.52, 14.417], [7.447, 4.266, 7.962], [7.717, 10.283, 6.646], [4.834, 8.659, 7.411], [3.55, 8.438, 5.118], [6.992, 0.285, 9.576], [1.484, 5.181, 6.808], [7.299, 7.582, 7.396], [1.879, 3.119, 11.79], [7.733, 9.42, 9.133], [7.099, 2.146, 12.206], [5.354, 0.035, 5.777], [4.131, 8.942, 12.036], [2.321, 7.546, 5.74], [9.509, 9.249, 16.151], [4.698, 4.276, 19.214], [3.658, 4.41, 24.831], [6.103, 7.905, 24.878], [2.513, 3.013, 19.131], [6.423, 6.153, 23.066], [7.54, 0.905, 23.346], [5.11, 4.378, 21.57], [3.702, 6.15, 22.87], [5.903, 2.879, 17.269], [7.679, 7.956, 21.155], [8.957, 9.652, 22.87], [7.54, 4.404, 23.352], [8.911, 7.905, 24.827], [3.657, 0.906, 24.822], [2.292, 7.902, 23.348], [6.098, 0.9, 24.871], [8.846, 6.244, 20.691], [4.995, 7.618, 20.493], [5.1, 1.038, 21.072], [6.483, 7.971, 19.114], [1.443, 7.946, 17.348], [8.905, 0.907, 24.823], [5.617, 9.858, 19.229], [4.114, 9.774, 20.764], [10.205, 6.152, 24.455], [7.877, 4.848, 16.848], [2.292, 4.404, 23.352], [4.956, 9.65, 24.45], [6.422, 2.655, 23.064], [1.177, 9.653, 23.068], [4.011, 3.336, 17.521], [2.145, 5.966, 19.498], [6.102, 4.4, 24.882], [10.012, 6.805, 18.935], [8.95, 2.658, 22.87], [4.954, 6.151, 24.458], [2.288, 0.905, 23.351], [3.701, 2.661, 22.872], [1.267, 8.028, 19.639], [7.543, 7.902, 23.352], [8.998, 2.752, 20.744], [1.172, 6.152, 23.061], [8.315, 0.875, 21.106], [8.055, 0.347, 14.473], [2.538, 8.039, 21.197], [4.18, 2.745, 20.847], [8.909, 4.41, 24.828], [3.704, 9.65, 22.866], [1.171, 2.653, 23.061], [10.294, 7.878, 21.078], [8.316, 8.892, 18.874], [0.343, 2.375, 19.96], [7.956, 4.445, 21.304], [9.151, 7.568, 17.3], [4.86, 8.033, 17.647], [10.204, 9.652, 24.457], [4.063, 5.831, 20.803], [0.853, 7.9, 24.878], [0.848, 0.905, 24.88], [4.954, 2.653, 24.457], [2.581, 0.891, 21.056], [0.852, 4.401, 24.878], [2.517, 4.272, 21.232], [3.661, 7.904, 24.82], [4.586, 10.138, 17.538], [10.202, 2.653, 24.455], [9.094, 9.52, 20.672], [1.29, 1.231, 17.081], [1.735, 0.962, 19.168], [6.428, 9.651, 23.058], [8.951, 6.155, 22.87], [10.357, 4.677, 20.78], [8.704, 8.177, 13.987], [5.848, 10.174, 13.44], [0.334, 9.951, 19.602], [7.537, 7.125, 13.146], [0.171, 0.868, 14.809], [5.857, 0.1, 16.057], [10.254, 9.783, 12.566], [1.221, 4.33, 19.632], [5.818, 2.129, 14.272], [6.926, 4.221, 18.144], [2.115, 7.954, 15.634], [3.989, 7.682, 15.237], [2.049, 1.123, 15.419], [2.312, 1.094, 13.454], [2.582, 4.686, 16.908], [0.404, 4.388, 18.02], [2.966, 10.111, 15.888], [0.937, 8.852, 14.57], [2.886, 9.607, 19.06], [0.943, 4.939, 16.156], [5.477, 6.894, 16.156], [9.689, 9.906, 14.463], [10.013, 6.14, 16.184], [7.256, 6.046, 19.289], [8.071, 3.054, 19.039], [0.648, 3.536, 15.211], [3.244, 2.389, 15.663], [3.803, 1.342, 18.218], [1.758, 6.197, 14.995]]}, "structure_after_r2SCAN": {"cell_angstrom": [10.5, 10.5, 30.0], "elements": "Si Si O O Si O O Si O Si Si Si O O O O Si Si O O O O Si O O O O O Si O Si O O O O O Si O Si O Si O O O O O O O O O Si O Si Si Si Si O Si O O O O O Si Si O O O O O O Si O O O O O O Hf O O O O O Hf O O Hf O Hf O O Hf O O O Hf Hf O Hf Hf O O Hf O O O O Hf Hf O Hf Hf Hf O O O O Hf O O O O O O O Hf O Hf Hf O O Hf O O O O Hf Hf Hf O Hf O O O O O O Nb O O O W O Nb Nb O W O O O O O O W Nb W O O O O O O O", "tags": "100111101110010111010010101001011010100111000111111010001110000100111010112212212112222221111121121222211212222121211112221111112122212121211122111111111111111111111111111111", "positions_angstrom": [[5.693, 2.738, 12.571], [10.06, 7.42, 6.217], [2.42, 7.739, 7.355], [3.585, 8.059, 9.665], [6.526, 0.822, 14.501], [0.607, 3.41, 9.375], [6.22, 5.714, 10.006], [6.4, 3.985, 6.763], [5.985, 10.51, 10.715], [2.81, 1.772, 11.825], [8.362, 2.475, 11.06], [7.18, 6.887, 5.91], [9.618, 8.591, 7.268], [4.418, 2.034, 11.846], [2.889, 2.609, 8.279], [0.704, 9.581, 9.891], [0.586, 3.588, 10.987], [7.565, 5.019, 9.392], [6.654, 5.325, 5.82], [0.35, 5.186, 11.164], [2.307, 5.9, 5.559], [6.117, 7.909, 5.18], [4.977, 5.179, 10.935], [0.992, 3.598, 6.753], [4.147, 4.23, 9.919], [8.722, 7.001, 5.351], [9.905, 7.723, 11.206], [6.251, 1.048, 8.327], [8.091, 9.01, 7.633], [5.187, 5.582, 16.625], [3.432, 8.661, 8.205], [2.37, 0.917, 10.5], [5.517, 4.319, 12.21], [0.709, 1.144, 8.2], [7.965, 3.834, 10.363], [4.889, 4.062, 7.332], [9.592, 6.161, 10.962], [2.571, 5.163, 8.034], [4.986, 8.916, 5.805], [1.897, 8.129, 11.741], [1.641, 0.215, 9.213], [6.87, 8.354, 11.852], [0.806, 8.001, 5.312], [0.138, 6.085, 6.977], [6.625, 2.439, 6.182], [7.31, 7.802, 16.678], [8.298, 1.241, 10.028], [8.557, 5.837, 12.195], [9.872, 2.677, 11.606], [8.816, 6.048, 9.535], [3.415, 7.84, 11.25], [2.778, 10.134, 8.198], [0.506, 8.908, 11.359], [1.266, 2.675, 8.088], [3.678, 4.028, 8.399], [6.469, 0.862, 6.702], [4.037, 6.364, 11.519], [5.77, 9.556, 11.996], [6.57, 6.774, 14.226], [7.447, 4.266, 7.962], [7.717, 10.283, 6.646], [4.834, 8.659, 7.411], [3.55, 8.438, 5.118], [7.052, 0.33, 9.559], [1.484, 5.181, 6.808], [7.299, 7.582, 7.396], [1.97, 3.168, 11.697], [7.761, 9.442, 9.129], [7.149, 2.212, 12.075], [5.354, 0.035, 5.777], [4.291, 8.953, 12.005], [2.321, 7.546, 5.74], [9.692, 9.764, 15.999], [4.681, 4.519, 18.889], [3.714, 4.708, 24.486], [6.16, 8.203, 24.533], [2.457, 3.327, 18.624], [6.479, 6.451, 22.721], [7.596, 1.203, 23.001], [5.162, 4.665, 21.236], [3.758, 6.448, 22.525], [5.901, 3.147, 16.925], [7.758, 8.242, 20.8], [9.013, 9.95, 22.524], [7.597, 4.702, 23.007], [8.967, 8.203, 24.482], [3.713, 1.204, 24.476], [2.348, 8.2, 23.003], [6.155, 1.198, 24.526], [8.928, 6.521, 20.356], [5.085, 7.854, 20.178], [5.19, 1.33, 20.792], [6.584, 8.241, 18.861], [1.64, 8.174, 17.086], [8.961, 1.205, 24.478], [5.742, 10.126, 19.027], [4.206, 10.071, 20.477], [10.261, 6.45, 24.11], [7.914, 4.973, 16.365], [2.348, 4.702, 23.007], [5.013, 9.948, 24.105], [6.478, 2.953, 22.719], [1.233, 9.951, 22.723], [4.019, 3.668, 17.154], [2.23, 6.257, 19.135], [6.158, 4.698, 24.537], [10.106, 7.171, 18.613], [9.007, 2.956, 22.525], [5.01, 6.449, 24.113], [2.345, 1.203, 23.005], [3.758, 2.959, 22.526], [1.363, 8.327, 19.346], [7.599, 8.2, 23.006], [9.048, 3.056, 20.387], [1.229, 6.45, 22.716], [8.398, 1.177, 20.757], [8.175, 0.677, 14.216], [2.638, 8.302, 20.872], [4.256, 3.014, 20.509], [8.965, 4.708, 24.483], [3.761, 9.948, 22.52], [1.228, 2.951, 22.716], [10.383, 8.175, 20.777], [8.378, 9.255, 18.578], [0.41, 2.697, 19.623], [8.003, 4.739, 20.946], [9.247, 8.043, 17.044], [4.987, 8.35, 17.354], [10.26, 9.95, 24.112], [4.106, 6.1, 20.468], [0.91, 8.198, 24.533], [0.904, 1.203, 24.534], [5.01, 2.951, 24.112], [2.67, 1.216, 20.727], [0.908, 4.699, 24.533], [2.555, 4.524, 20.843], [3.717, 8.202, 24.475], [4.744, 10.49, 17.348], [10.259, 2.951, 24.11], [9.192, 9.827, 20.366], [1.358, 1.162, 16.792], [1.808, 1.254, 18.861], [6.484, 9.949, 22.713], [9.007, 6.453, 22.524], [10.402, 4.978, 20.408], [8.956, 8.462, 13.966], [5.952, 10.254, 13.415], [0.431, 10.244, 19.307], [7.844, 7.337, 13.082], [0.261, 1.331, 14.499], [6.15, 0.343, 15.972], [10.372, 9.97, 12.423], [1.267, 4.643, 19.251], [5.842, 2.264, 14.123], [7.008, 4.475, 17.734], [2.317, 8.284, 15.404], [4.123, 7.808, 14.928], [2.15, 1.074, 15.159], [2.489, 1.05, 13.23], [2.603, 4.928, 16.284], [0.464, 4.782, 17.626], [3.327, 10.229, 15.731], [1.232, 9.547, 14.523], [3.002, 9.911, 18.774], [0.89, 5.356, 15.759], [5.6, 7.17, 15.929], [9.815, 10.311, 14.284], [9.987, 6.567, 15.902], [7.381, 6.316, 18.9], [8.172, 3.332, 18.653], [0.399, 4.126, 14.7], [3.194, 2.46, 15.412], [3.908, 1.676, 18.009], [1.665, 6.715, 14.618]]}, "run_times": ["melt and quench of 2 cells with the learned potential PET-MAD, 64 runs (174 atoms): 2,181 to 5,642 s each on 4 vCPUs (AMD EPYC, Intel Xeon).", "r²SCAN relaxation, 128 runs (174 atoms): 111 to 949 s each on 16 vCPUs (AMD EPYC, Intel Xeon).", "HSE06 single point, 4 runs (174 atoms): 442 to 530 s each on 16 vCPUs (AMD EPYC)."]}